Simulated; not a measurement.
{"subject": "Diffusion of one Co adatom on Ni(111) under 1.5% of biaxial compression", "series": ["Adatoms on Ni(111) under 1.5% of biaxial compression, in which the adatom changes", "Co adatoms on Ni(111), under strain, in which the biaxial strain changes"], "substrate": "The cell has Ni₆₄ and one adatom, in 9.90 × 9.90 Å at 60°, and is 22.0 Å high. It was cut from the fcc crystal (a = 3.554 Å in RPBE), with close-packed rows along x, and its lowest 32 atoms are held. In RPBE the slab's moments of over 0.3 μB are all parallel. The clean slab was relaxed in each semilocal method, also from one random shake, which found nothing lower by over 0.02 eV. No other reconstruction was tried, whatever the real face does.", "method": {"RPBE": "Plane-wave PAW in the DFT code, with a cutoff of 420 eV (the middle of a smooth one), 3 × 3 k-points centred on Γ, Gaussian smearing of 0.15 eV extrapolated to zero, and a dipole correction. Spin is collinear, with a free moment. Each site and saddle is converged to 0.03 eV/Å on DFT's own forces, and each saddle's DFT curvature along its path is negative or nearly zero, unless a doubt says otherwise. Forces had an SCF tolerance of 1e-6 eV an atom, which is looser than the default. Each energy had the default, and the program's search for lower electronic states. In a magnetic slab that search keeps the order of the slab's moments.", "r²SCAN+rVV10": "Converged in the same way at its own lattice constant (-2.5%), with a cutoff of 510 eV. Its points began at RPBE's, and it had no search of its own for other sites or paths.", "search": "The learned potential PET-OMat-S v1.0.0, corrected to this case's 12 RPBE points, proposed the structures. From 6 unlike places it found 2 sites and traced 1 path between sites, and 4 exchanges with one surface atom, of which DFT followed the lowest if it came within about 0.6 eV of the hops. Every energy here is DFT's, but which sites a saddle joins, and the stability of each point in other directions, rest on that corrected potential. An exchange that DFT didn't follow can still end far below the adatom's lowest site.", "left_out": "The energies have no zero-point or thermal part, and no spin–orbit coupling. The cell is neutral, and the surface has no defects but those named."}, "known_errors": ["No measurement on a strained, capped, alloyed or partly covered metal was compared. Against 87 measured barriers on flat faces, mostly of metals, r²SCAN+rVV10's median error is 26% (0.08 eV), more often too high than too low, which misses our mark of 20%. Between cases that share an adatom or a substrate and differ by over 0.1 eV, it has the right order in 169 of 186 pairs, with a mean error of 47% of the mean difference. The measurements have errors too, and those of different laboratories sometimes differ severalfold. On the 67 that all three have, the median errors are 25% in r²SCAN+rVV10, 26% in PBEsol and 19% in RPBE.", "Against 26 measured adsorption energies of metal atoms, nearly all on metals, r²SCAN+rVV10's median error is 26% (0.53 eV; always guessing the measured median gives 15%), and it binds too strongly in 21. That misses our mark of 10%.", "A harder search from other starts, begun on another potential, was made for 24 random cases of this sort. It changed none of 31 barriers by over 0.03 eV, and 2 more had a value in only one of the searches. Rearranged structures are only met by chance, and it met one over 0.1 eV below the usual search's lowest in 1 of those cases. In one its lowest site was 1.6 eV (20%) higher.", "In 15 random cases on flat metals, two more layers with a finer k-mesh and more vacuum changed barriers by a mean of 0.01 eV (2% of their mean size) and at most 0.03 eV, and adsorption energies by a mean of 0.04 eV (1% or less of their mean size) and at most 0.14 eV. In 1 case the larger cell gave no barrier. In one more the two cells' lowest sites were unlike structures, 2.8 eV apart.", "In 11 random cases on flat metals, a wider cell changed barriers by a mean of 0.01 eV (3% of their mean size) and at most 0.07 eV, and adsorption energies by a mean of 0.04 eV (1% of their mean size) and at most 0.11 eV. In one more the two cells' lowest sites were unlike structures, 1.1 eV apart."], "meanings": "An adsorption energy is from the clean slab and the free atom, and is negative where the atom binds. A barrier for hopping is the highest saddle on the lowest route that was found from the adatom's lowest site to a copy of it, less that site's energy. A structure counts as rearranged, and not as a site, if an atom of the slab has left its place, or if the adatom lies over 2 Å below where it would touch the slab from above (by covalent radii).", "energies_eV": {"barrier for hopping, in the easiest direction": {"RPBE": 0.09, "r²SCAN+rVV10": 0.063}, "adsorption energy": {"RPBE": -3.087, "r²SCAN+rVV10": -3.644}}, "rates_per_second": {"about": "At 25, 100, 250 and 400 °C, for crossing one copy of that saddle from the site that its barrier counts from, by transition-state theory with no tunnelling or recrossing. Every method takes RPBE's prefactors, which treat the adatom alone, on a held slab, as a quantum harmonic oscillator. The prefactors haven't been checked against measurements, and an error of 0.1 eV in a barrier changes a rate 49-fold at 25 °C and 5.6-fold at 400 °C.", "hopping, in the easiest direction": {"prefactor": "2.5e12, 2.5e12, 2.4e12, 2.4e12 (from vibrations of 3.0, 3.0 and 6.0 THz at the site, and 3.9 and 5.7 THz across the saddle)", "RPBE": "7.4e10, 1.5e11, 3.3e11, 5.2e11", "r²SCAN+rVV10": "2.1e11, 3.5e11, 6.0e11, 8.2e11"}}, "routes_in_RPBE": {"barrier for hopping, in the easiest direction": "Routes of this height span the whole plane. On the corrected potential one of them has 2 moves, of 1.4 and 1.4 Å, and advances by (-2.5, 0.0) Å."}, "sites_and_saddles_in_RPBE": {"lowest site": {"place": "an hcp hollow (above an atom of the second layer)", "nearest_neighbours_A": "3 Ni at 2.29", "height_over_the_clean_slab's_outermost_atom_A": 1.77, "most_displaced_atom_of_the_slab": "Ni, by 0.05 Å", "adatom's_Bader_charge_e": 0.21, "adatom's_Hirshfeld_moment_muB_along_the_top_layer's": 2.21, "change_in_the_work_function_eV": -0.57, "atoms_around_the_adatom_A": "Co 0.00 0.00 0.00; Ni 1.28 0.73 -1.76; Ni -1.28 0.73 -1.76; Ni 0.00 -1.47 -1.76; Ni 0.00 2.86 -1.75; Ni -2.48 -1.43 -1.75; Ni 2.48 -1.43 -1.75; Ni 0.00 0.00 -3.83; Ni -2.48 2.86 -1.77; Ni 2.48 2.86 -1.77; Ni -3.72 0.71 -1.77; Ni 3.72 0.71 -1.77; Ni 1.24 -3.58 -1.77; Ni -1.24 -3.58 -1.77"}, "saddle of the hop": {"energy_over_the_lowest_site_eV": 0.09, "place": "a bridge", "nearest_neighbours_A": "2 Ni at 2.24, 1 Ni at 2.60", "height_over_the_clean_slab's_outermost_atom_A": 1.77, "most_displaced_atom_of_the_slab": "Ni, by 0.11 Å", "adatom's_Bader_charge_e": 0.21, "adatom's_Hirshfeld_moment_muB_along_the_top_layer's": 2.24, "change_in_the_work_function_eV": -0.56, "adatom's_rough_share_of_the_motion_along_the_path": 0.94, "atoms_around_the_adatom_A": "Co 0.00 0.00 0.00; Ni -1.32 -0.11 -1.80; Ni 1.32 -0.11 -1.80; Ni 0.00 2.00 -1.67; Ni 0.00 -2.20 -1.67; Ni -2.49 2.05 -1.75; Ni 2.49 2.05 -1.76; Ni -2.49 -2.26 -1.76; Ni 2.49 -2.26 -1.76; Ni 0.00 -0.82 -3.82; Ni -3.73 -0.11 -1.77; Ni 3.73 -0.11 -1.77"}, "other site 1": {"energy_over_the_lowest_site_eV": 0.013, "place": "an fcc hollow (above no atom of the second layer)", "nearest_neighbours_A": "3 Ni at 2.29", "height_over_the_clean_slab's_outermost_atom_A": 1.79, "most_displaced_atom_of_the_slab": "Ni, by 0.05 Å", "adatom's_Bader_charge_e": 0.21, "adatom's_Hirshfeld_moment_muB_along_the_top_layer's": 2.21, "change_in_the_work_function_eV": -0.57, "atoms_around_the_adatom_A": "Co 0.00 0.00 0.00; Ni -1.27 -0.73 -1.76; Ni 1.27 -0.73 -1.76; Ni 0.00 1.47 -1.76; Ni 0.00 -2.86 -1.77; Ni -2.48 1.43 -1.77; Ni 2.48 1.43 -1.77; Ni 0.00 -1.43 -3.84; Ni 1.24 0.71 -3.84; Ni -1.24 0.71 -3.84; Ni -2.48 -2.86 -1.79; Ni 2.48 -2.86 -1.79; Ni -3.72 -0.72 -1.80; Ni 3.72 -0.72 -1.80; Ni -1.24 3.58 -1.80; Ni 1.24 3.58 -1.79"}}, "clean_surface": {"work_function_eV": {"RPBE": 4.92, "r²SCAN+rVV10": 5.04}, "top_layer's_d_band_centre_from_the_Fermi_level_eV": {"RPBE": {"Ni": -1.44}}, "largest_Hirshfeld_moment_of_an_atom_muB": {"RPBE": 0.69, "r²SCAN+rVV10": 0.82}}, "free_atom": {"moment_muB": {"RPBE": 3.0, "r²SCAN+rVV10": 3.0}}, "run_times": ["r²SCAN+rVV10 relaxation of a bulk metal in the DFT code (1 atoms): 9 s on 8 vCPUs (AMD EPYC).", "r²SCAN+rVV10 relaxation of a clean slab (64 atoms): 309 s on 16 vCPUs (AMD EPYC).", "RPBE relaxation of a bulk metal in the DFT code (1 atoms): 8 s on 8 vCPUs (AMD EPYC).", "RPBE relaxation of a clean slab, 2 runs (64 atoms): 27 to 422 s each on 16 vCPUs (AMD EPYC, AMD EPYC 9755).", "search for sites and paths on the learned potential PET-OMat-S v1.0.0 (65 atoms): 97 s on 8 vCPUs (Intel Xeon).", "RPBE single points that steer the search in the DFT code, 3 runs (65 atoms): 111 to 241 s each on 16 vCPUs (AMD EPYC, Intel Xeon).", "search for sites and paths on the learned potential PET-OMat-S v1.0.0, corrected to the DFT points so far, 2 runs (65 atoms): 141 to 158 s each on 8 vCPUs (AMD EPYC).", "RPBE points that settle a minimum, and its search for lower states, in the DFT code, 2 runs (65 atoms): 303 to 459 s each on 16 vCPUs (Intel Xeon).", "RPBE points that settle a saddle, and its search for lower states, in the DFT code (65 atoms): 870 s on 16 vCPUs (Intel Xeon).", "RPBE single point of a clean slab, with the search for lower states, in the DFT code (64 atoms): 263 s on 16 vCPUs (Intel Xeon).", "RPBE states of a free atom in the DFT code (1 atoms): 30 s on 8 vCPUs (AMD EPYC).", "RPBE single points for the adatom's vibrations in the DFT code, 2 runs (65 atoms): 296 to 933 s each on 16 vCPUs (AMD EPYC, Intel Xeon).", "r²SCAN+rVV10 single point of a clean slab, with the search for lower states, in the DFT code (64 atoms): 328 s on 16 vCPUs (AMD EPYC).", "r²SCAN+rVV10 states of a free atom in the DFT code (1 atoms): 152 s on 8 vCPUs (AMD EPYC).", "r²SCAN+rVV10 points that settle a minimum, and its search for lower states, in the DFT code, 2 runs (65 atoms): 641 to 905 s each on 16 vCPUs (AMD EPYC, Intel Xeon).", "r²SCAN+rVV10 points that settle a saddle, and its search for lower states, in the DFT code (65 atoms): 2,312 s on 16 vCPUs (Intel Xeon)."]}